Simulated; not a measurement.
{"formula": "FeNi3Zn2", "space_group": "P4/mmm", "property": "electric field gradients and quadrupole couplings", "method": {"name": "r²SCAN", "program": "our DFT code", "known_error": "In our tests on 74 crystals, none a known magnet or with a U, 83 quadrupole couplings lay typically 10% from the measured ones, but small ones can be far off, and in four salts with nearly degenerate d orbitals Fe's Mössbauer splittings were mostly 1.6 to 3 times too large."}, "notes": ["The gradients are for atoms at rest. Vzz is the tensor's principal value of largest size. A coupling is the size of eQVzz/h, for the isotope's tabulated quadrupole moment Q (Stone, IAEA, INDC(NDS)-0833, 2021). A site's number counts its element's sites in the structure's order.", "The gradients are those of the magnetic state, whose order, uneven filling of the orbitals or slight distortion can give a site a gradient or an asymmetry that the structure's symmetry forbids. Where it makes a site's atoms differ, the largest is given. An NQR line leaves out the hyperfine field of that order, which would split it.", "The remaining notes are on the crystal's structure and ground state.", "r²SCAN puts the magnetic metals Cr, Fe and Co too low in energy beside many of their compounds, so one that has been made can seem unstable, most of all where that element is among its competing phases.", "r²SCAN can give a metal moments that are too large, or that the real one lacks, and can choose the wrong order."], "caution": "Some of these results are doubtful; see the notes after them.", "structure": {"cell": {"a": 2.629, "c": 9.979}, "sites": [["Fe", "1a", 0, 0, 0], ["Ni", "1d", 0.5, 0.5, 0.5], ["Ni", "2h", 0.5, 0.5, 0.164], ["Zn", "2g", 0, 0, 0.334]], "relaxed_in": "r²SCAN", "starting_structure": "a calculated one from the Alexandria database"}, "values": {"sites": {"Fe": {"Vzz_1e21_V_per_m2": 2.1, "asymmetry": 0.0}, "Ni1": {"Vzz_1e21_V_per_m2": 2.53, "asymmetry": 0.0, "isotope": "61Ni", "quadrupole_coupling_size_MHz": 9.91, "highest_NQR_line_MHz": 4.96}, "Ni2": {"Vzz_1e21_V_per_m2": null}, "Zn": {"Vzz_1e21_V_per_m2": -1.3, "asymmetry": 0.0, "Vzz_axis": "along c", "isotope": "67Zn", "quadrupole_coupling_size_MHz": 3.85, "highest_NQR_line_MHz": 1.15}}}, "ground_state": {"method": "r²SCAN", "program": "our DFT code", "energy_above_hull_meV_per_atom": 23, "magnetic_order": "antiferromagnetic", "kind_of_order_is_decided_in_this_method": false}, "notes_on_the_results": {"notes": ["In 10²¹ V/m², Vzz comes out as −0.03 (asymmetry 0.00) at Ni2. That isn't given as a value, since it changes much with the k-points.", "The gradient at Ni1 is less sure than the known error says. In our repeats of gradients over 0.3 × 10²¹ V/m² that passed our other checks, our DFT code's and VASP's sizes differed by over a quarter at 17 of 48 sites of Ni and 12 of 44 of Ir, against 4% of all others.", "At Fe and Ni1, a coarser mesh of k-points may change the gradient by up to a quarter, or by 0.04 × 10²¹ V/m² where it is small.", "The remaining notes are on the crystal's structure and ground state.", "The magnetic order is undecided, since the lowest states are too close to rank with confidence."]}, "run_times": {"this_property": ["Our DFT code, r²SCAN single point with electric field gradients, 2 runs (12 atoms, spin-polarised): 14 s (676 k-points) and 32 s (1,352 k-points) on 16 vCPUs (AMD EPYC)."]}}